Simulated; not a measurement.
{"formula": "Nb4Ni5Sn5", "space_group": "I-4", "property": "spin–orbit splittings at the band edges", "method": {"name": "r²SCAN with spin–orbit coupling", "program": "dft", "known_error": "In our tests on 11 semiconductors with no atom heavier than tellurium, r²SCAN's split-off energies were typically 5% under the measured ones (in Carrier and Wei, arXiv:cond-mat/0403409), while its gaps are usually too narrow, and its spin splittings have had only one test against measurement (Sakano et al., arXiv:1205.3005)."}, "notes": ["The bands, and so the gap, were made self-consistent with spin–orbit coupling, with no atom moved.", "Coordinates of k are in the reciprocal axes of the conventional cell.", "The remaining notes are on the crystal's structure and ground state.", "In an intermetallic compound, boride, carbide or silicide of a transition metal, the gap in r²SCAN can be too wide as well as too narrow."], "values": {"r²SCAN_gap_without_the_coupling_eV": 0.67, "r²SCAN_gap_with_the_coupling_eV": 0.67, "valence_top_at": "near k = (0.46, 0.04, 0.5)", "conduction_bottom_at": "near k = (0.5, 0.5, 0.01)", "valence_spin_splitting_meV": 7, "valence_spin_splitting_coefficient_α_eV_Å": 0.1, "conduction_spin_splitting_meV": 4, "conduction_spin_splitting_coefficient_α_eV_Å": 0.15}, "structure": {"cell": {"a": 9.359, "c": 5.948}, "sites": [["Nb", "8g", 0.098, 0.1994, 0.2544], ["Ni", "2a", 0, 0, 0], ["Ni", "8g", 0.1073, 0.7132, 0.4772], ["Sn", "2c", 0, 0.5, 0.25], ["Sn", "8g", 0.09, 0.2193, 0.7568]], "relaxed_in": "r²SCAN", "starting_structure": "a calculated one from the Open Quantum Materials Database"}, "ground_state": {"method": "r²SCAN", "program": "dft", "energy_above_hull_meV_per_atom": 0, "magnetic_order": "none"}, "notes_on_the_results": {"notes": ["Without the coupling, neither edge is a threefold level that lies clear of the other bands, so no split-off energy is given.", "Spins at the valence edge: the band's two branches lie 7.2 meV apart. The edge lies 0.040 Å⁻¹ from the zone-boundary point k = (0.5, 0, 0.5), where time reversal makes them meet, and 2.2 meV higher than the band there. Near that point they part by 2αk, with a linear coefficient α of 0.10 eV Å roughly along [3 −2 2], under 0.05 roughly along [1 1 −2], and next to nothing at right angles to both. The spins mix Rashba's pattern with Dresselhaus's. Their component along any one axis makes up at most 87% of their squared length, with each direction of k weighted by its splitting squared. The points that are equivalent to it, or nearly, have other axes, and over them all the share is 39%. Rashba's pattern makes up 51% of the spins' squared length, with the same weights.", "Spins at the conduction edge: the band's two branches lie 4.4 meV apart. The edge lies 0.015 Å⁻¹ from the zone-boundary point k = (0.5, 0.5, 0), where time reversal makes them meet, and 1.1 meV lower than the band there. Near that point they part by 2αk, with a linear coefficient α of 0.15 eV Å along [0 0 1], 0.11 roughly along [3 1 0], and next to nothing at right angles to both. The spins turn the opposite way to k as k goes round the point, in Dresselhaus's pattern. Their component along any one axis makes up at most 66% of their squared length, with each direction of k weighted by its splitting squared. Rashba's pattern makes up 4% of the spins' squared length, with the same weights."]}, "run_times": {"this_property": ["r²SCAN+SOC single point with band energies (14 atoms, 81 k-points, with a search for the band edges over many further k-points): 56 s on 16 vCPUs (AMD EPYC)."]}}